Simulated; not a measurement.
{"formula": "C20H39N5O7", "space_group": "P1", "property": "electric field gradients and quadrupole couplings", "method": {"name": "r²SCAN+rVV10", "program": "dft", "known_error": "In our tests on 74 crystals, 83 quadrupole couplings of various elements lay typically 10% from the measured ones, and within 25% four times in five, though small ones can be far off."}, "notes": ["The gradients are for atoms at rest. Vzz is the tensor's principal value of largest size. A coupling is the size of eQVzz/h, for the isotope's tabulated quadrupole moment Q (Stone, IAEA, INDC(NDS)-0833, 2021). A site's number counts its element's sites in the structure's order.", "Our tests had no ²H, and no ¹⁴N in a molecule. Where water or a CH₃, NH₃ or NH₄ group turns, a measured coupling is an average, and can be far smaller.", "The remaining notes are on the crystal's structure and ground state.", "In a crystal of molecules, the gap in r²SCAN+rVV10 was typically 35 to 45% narrower than by G₀W₀ in our tests."], "caution": "Some of these results are doubtful; see the notes after them.", "values": {"sites": {"C1": {"Vzz_1e21_V_per_m2": 3.39, "asymmetry": 0.49}, "C2": {"Vzz_1e21_V_per_m2": 3.48, "asymmetry": 0.19}, "C3": {"Vzz_1e21_V_per_m2": 3.34, "asymmetry": 0.17}, "C4": {"Vzz_1e21_V_per_m2": 2.83, "asymmetry": 0.63}, "C5": {"Vzz_1e21_V_per_m2": 3.07, "asymmetry": 0.52}, "C6": {"Vzz_1e21_V_per_m2": 3.45, "asymmetry": 0.41}, "C7": {"Vzz_1e21_V_per_m2": 0.85, "asymmetry": 0.32}, "C8": {"Vzz_1e21_V_per_m2": 3.9, "asymmetry": 0.1}, "C9": {"Vzz_1e21_V_per_m2": 3.07, "asymmetry": 0.45}, "C10": {"Vzz_1e21_V_per_m2": 2.85, "asymmetry": 0.55}, "C11": {"Vzz_1e21_V_per_m2": 0.94, "asymmetry": 0.87}, "C12": {"Vzz_1e21_V_per_m2": 0.98, "asymmetry": 0.21}, "C13": {"Vzz_1e21_V_per_m2": 1.07, "asymmetry": 0.24}, "C14": {"Vzz_1e21_V_per_m2": 2.8, "asymmetry": 0.42}, "C15": {"Vzz_1e21_V_per_m2": 3.26, "asymmetry": 0.17}, "C16": {"Vzz_1e21_V_per_m2": 3.97, "asymmetry": 0.28}, "C17": {"Vzz_1e21_V_per_m2": 2.65, "asymmetry": 0.38}, "C18": {"Vzz_1e21_V_per_m2": 3.25, "asymmetry": 0.25}, "C19": {"Vzz_1e21_V_per_m2": 3.21, "asymmetry": 0.5}, "C20": {"Vzz_1e21_V_per_m2": 1.27, "asymmetry": 0.36}, "H1": {"Vzz_1e21_V_per_m2": 2.77, "asymmetry": 0.03, "isotope": "2H", "quadrupole_coupling_size_MHz": 0.192, "highest_NQR_line_MHz": 0.145}, "H2": {"Vzz_1e21_V_per_m2": 2.68, "asymmetry": 0.1, "isotope": "2H", "quadrupole_coupling_size_MHz": 0.185, "highest_NQR_line_MHz": 0.144}, "H3": {"Vzz_1e21_V_per_m2": 2.7, "asymmetry": 0.07, "isotope": "2H", "quadrupole_coupling_size_MHz": 0.186, "highest_NQR_line_MHz": 0.143}, "H4": {"Vzz_1e21_V_per_m2": 2.75, "asymmetry": 0.08, "isotope": "2H", "quadrupole_coupling_size_MHz": 0.19, "highest_NQR_line_MHz": 0.146}, "H5": {"Vzz_1e21_V_per_m2": 2.86, "asymmetry": 0.04, "isotope": "2H", "quadrupole_coupling_size_MHz": 0.198, "highest_NQR_line_MHz": 0.15}, "H6": {"Vzz_1e21_V_per_m2": 2.44, "asymmetry": 0.08, "isotope": "2H", "quadrupole_coupling_size_MHz": 0.169, "highest_NQR_line_MHz": 0.13}, "H7": {"Vzz_1e21_V_per_m2": 2.63, "asymmetry": 0.08, "isotope": "2H", "quadrupole_coupling_size_MHz": 0.181, "highest_NQR_line_MHz": 0.14}, "H8": {"Vzz_1e21_V_per_m2": 2.68, "asymmetry": 0.02, "isotope": "2H", "quadrupole_coupling_size_MHz": 0.185, "highest_NQR_line_MHz": 0.14}, "H9": {"Vzz_1e21_V_per_m2": 2.8, "asymmetry": 0.09, "isotope": "2H", "quadrupole_coupling_size_MHz": 0.194, "highest_NQR_line_MHz": 0.149}, "H10": {"Vzz_1e21_V_per_m2": 2.76, "asymmetry": 0.08, "isotope": "2H", "quadrupole_coupling_size_MHz": 0.191, "highest_NQR_line_MHz": 0.147}, "H11": {"Vzz_1e21_V_per_m2": 2.79, "asymmetry": 0.02, "isotope": "2H", "quadrupole_coupling_size_MHz": 0.192, "highest_NQR_line_MHz": 0.145}, "H12": {"Vzz_1e21_V_per_m2": 2.85, "asymmetry": 0.03, "isotope": "2H", "quadrupole_coupling_size_MHz": 0.197, "highest_NQR_line_MHz": 0.149}, "H13": {"Vzz_1e21_V_per_m2": 3.46, "asymmetry": 0.13, "isotope": "2H", "quadrupole_coupling_size_MHz": 0.239, "highest_NQR_line_MHz": 0.187}, "H14": {"Vzz_1e21_V_per_m2": 2.71, "asymmetry": 0.04, "isotope": "2H", "quadrupole_coupling_size_MHz": 0.187, "highest_NQR_line_MHz": 0.142}, "H15": {"Vzz_1e21_V_per_m2": 2.85, "asymmetry": 0.05, "isotope": "2H", "quadrupole_coupling_size_MHz": 0.197, "highest_NQR_line_MHz": 0.15}, "H16": {"Vzz_1e21_V_per_m2": 2.67, "asymmetry": 0.08, "isotope": "2H", "quadrupole_coupling_size_MHz": 0.185, "highest_NQR_line_MHz": 0.142}, "H17": {"Vzz_1e21_V_per_m2": 2.32, "asymmetry": 0.06, "isotope": "2H", "quadrupole_coupling_size_MHz": 0.16, "highest_NQR_line_MHz": 0.123}, "H18": {"Vzz_1e21_V_per_m2": 2.83, "asymmetry": 0.04, "isotope": "2H", "quadrupole_coupling_size_MHz": 0.196, "highest_NQR_line_MHz": 0.148}, "H19": {"Vzz_1e21_V_per_m2": 2.65, "asymmetry": 0.05, "isotope": "2H", "quadrupole_coupling_size_MHz": 0.183, "highest_NQR_line_MHz": 0.139}, "H20": {"Vzz_1e21_V_per_m2": 2.83, "asymmetry": 0.03, "isotope": "2H", "quadrupole_coupling_size_MHz": 0.195, "highest_NQR_line_MHz": 0.148}, "H21": {"Vzz_1e21_V_per_m2": 2.48, "asymmetry": 0.08, "isotope": "2H", "quadrupole_coupling_size_MHz": 0.172, "highest_NQR_line_MHz": 0.132}, "H22": {"Vzz_1e21_V_per_m2": 2.85, "asymmetry": 0.05, "isotope": "2H", "quadrupole_coupling_size_MHz": 0.197, "highest_NQR_line_MHz": 0.15}, "H23": {"Vzz_1e21_V_per_m2": 3.59, "asymmetry": 0.11, "isotope": "2H", "quadrupole_coupling_size_MHz": 0.248, "highest_NQR_line_MHz": 0.193}, "H24": {"Vzz_1e21_V_per_m2": 2.85, "asymmetry": 0.04, "isotope": "2H", "quadrupole_coupling_size_MHz": 0.197, "highest_NQR_line_MHz": 0.15}, "H25": {"Vzz_1e21_V_per_m2": 2.65, "asymmetry": 0.07, "isotope": "2H", "quadrupole_coupling_size_MHz": 0.183, "highest_NQR_line_MHz": 0.141}, "H26": {"Vzz_1e21_V_per_m2": 2.71, "asymmetry": 0.04, "isotope": "2H", "quadrupole_coupling_size_MHz": 0.187, "highest_NQR_line_MHz": 0.142}, "H27": {"Vzz_1e21_V_per_m2": 2.79, "asymmetry": 0.02, "isotope": "2H", "quadrupole_coupling_size_MHz": 0.193, "highest_NQR_line_MHz": 0.146}, "H28": {"Vzz_1e21_V_per_m2": 2.72, "asymmetry": 0.09, "isotope": "2H", "quadrupole_coupling_size_MHz": 0.188, "highest_NQR_line_MHz": 0.146}, "H29": {"Vzz_1e21_V_per_m2": 2.67, "asymmetry": 0.02, "isotope": "2H", "quadrupole_coupling_size_MHz": 0.184, "highest_NQR_line_MHz": 0.139}, "H30": {"Vzz_1e21_V_per_m2": 2.75, "asymmetry": 0.04, "isotope": "2H", "quadrupole_coupling_size_MHz": 0.19, "highest_NQR_line_MHz": 0.145}, "H31": {"Vzz_1e21_V_per_m2": 2.7, "asymmetry": 0.06, "isotope": "2H", "quadrupole_coupling_size_MHz": 0.186, "highest_NQR_line_MHz": 0.143}, "H32": {"Vzz_1e21_V_per_m2": 2.81, "asymmetry": 0.03, "isotope": "2H", "quadrupole_coupling_size_MHz": 0.194, "highest_NQR_line_MHz": 0.147}, "H33": {"Vzz_1e21_V_per_m2": 2.71, "asymmetry": 0.07, "isotope": "2H", "quadrupole_coupling_size_MHz": 0.187, "highest_NQR_line_MHz": 0.144}, "H34": {"Vzz_1e21_V_per_m2": 2.73, "asymmetry": 0.08, "isotope": "2H", "quadrupole_coupling_size_MHz": 0.189, "highest_NQR_line_MHz": 0.145}, "H35": {"Vzz_1e21_V_per_m2": 2.7, "asymmetry": 0.04, "isotope": "2H", "quadrupole_coupling_size_MHz": 0.186, "highest_NQR_line_MHz": 0.141}, "H36": {"Vzz_1e21_V_per_m2": 2.64, "asymmetry": 0.08, "isotope": "2H", "quadrupole_coupling_size_MHz": 0.182, "highest_NQR_line_MHz": 0.141}, "H37": {"Vzz_1e21_V_per_m2": 2.79, "asymmetry": 0.04, "isotope": "2H", "quadrupole_coupling_size_MHz": 0.193, "highest_NQR_line_MHz": 0.146}, "H38": {"Vzz_1e21_V_per_m2": 2.71, "asymmetry": 0.05, "isotope": "2H", "quadrupole_coupling_size_MHz": 0.188, "highest_NQR_line_MHz": 0.143}, "H39": {"Vzz_1e21_V_per_m2": 2.76, "asymmetry": 0.09, "isotope": "2H", "quadrupole_coupling_size_MHz": 0.191, "highest_NQR_line_MHz": 0.147}, "O1": {"Vzz_1e21_V_per_m2": -13.7, "asymmetry": 0.4, "isotope": "17O", "quadrupole_coupling_size_MHz": 8.48, "highest_NQR_line_MHz": 2.47}, "O2": {"Vzz_1e21_V_per_m2": -15.0, "asymmetry": 0.19, "isotope": "17O", "quadrupole_coupling_size_MHz": 9.29, "highest_NQR_line_MHz": 2.77}, "O3": {"Vzz_1e21_V_per_m2": -13.8, "asymmetry": 0.34, "isotope": "17O", "quadrupole_coupling_size_MHz": 8.55, "highest_NQR_line_MHz": 2.51}, "O4": {"Vzz_1e21_V_per_m2": -13.2, "asymmetry": 0.81, "isotope": "17O", "quadrupole_coupling_size_MHz": 8.19, "highest_NQR_line_MHz": 2.23}, "O5": {"Vzz_1e21_V_per_m2": -14.2, "asymmetry": 0.33, "isotope": "17O", "quadrupole_coupling_size_MHz": 8.77, "highest_NQR_line_MHz": 2.58}, "O6": {"Vzz_1e21_V_per_m2": -14.0, "asymmetry": 0.49, "isotope": "17O", "quadrupole_coupling_size_MHz": 8.69, "highest_NQR_line_MHz": 2.5}, "O7": {"Vzz_1e21_V_per_m2": -14.6, "asymmetry": 0.29, "isotope": "17O", "quadrupole_coupling_size_MHz": 9.02, "highest_NQR_line_MHz": 2.66}, "N1": {"Vzz_1e21_V_per_m2": -9.23, "asymmetry": 0.11, "Vzz_axis": "at 87° to its shortest bond (to C)", "isotope": "14N", "quadrupole_coupling_size_MHz": 4.56, "highest_NQR_line_MHz": 3.55}, "N2": {"Vzz_1e21_V_per_m2": -8.87, "asymmetry": 0.05, "Vzz_axis": "at 90° to its shortest bond (to C)", "isotope": "14N", "quadrupole_coupling_size_MHz": 4.39, "highest_NQR_line_MHz": 3.35}, "N3": {"Vzz_1e21_V_per_m2": 2.89, "asymmetry": 0.91, "Vzz_axis": "at 89° to the line to its nearest atom, an H", "isotope": "14N", "quadrupole_coupling_size_MHz": 1.43, "highest_NQR_line_MHz": 1.4}, "N4": {"Vzz_1e21_V_per_m2": -8.56, "asymmetry": 0.03, "Vzz_axis": "at 86° to its shortest bond (to C)", "isotope": "14N", "quadrupole_coupling_size_MHz": 4.23, "highest_NQR_line_MHz": 3.21}, "N5": {"Vzz_1e21_V_per_m2": -9.37, "asymmetry": 0.09, "Vzz_axis": "at 85° to its shortest bond (to C)", "isotope": "14N", "quadrupole_coupling_size_MHz": 4.63, "highest_NQR_line_MHz": 3.58}}}, "structure": {"cell": {"a": 5.729, "b": 6.677, "c": 15.087, "alpha": 98.5, "beta": 93.67, "gamma": 95.67}, "sites": [["C", "1a", 0, 0, 0], ["C", "1a", 0.0175, 0.0143, 0.6445], ["C", "1a", 0.0768, 0.6648, 0.8071], ["C", "1a", 0.0438, 0.2592, 0.1321], ["C", "1a", 0.1726, 0.042, 0.8285], ["C", "1a", 0.2037, 0.6947, 0.5272], ["C", "1a", 0.1341, 0.4695, 0.1138], ["C", "1a", 0.2952, 0.5132, 0.3789], ["C", "1a", 0.3292, 0.7824, 0.6191], ["C", "1a", 0.3525, 0.0191, 0.7577], ["C", "1a", 0.4614, 0.9605, 0.2845], ["C", "1a", 0.4938, 0.2216, 0.7527], ["C", "1a", 0.7017, 0.7241, 0.9184], ["C", "1a", 0.6953, 0.0831, 0.3189], ["C", "1a", 0.6859, 0.2258, 0.0257], ["C", "1a", 0.8181, 0.0116, 0.4006], ["C", "1a", 0.8662, 0.9118, 0.9092], ["C", "1a", 0.8981, 0.8923, 0.2013], ["C", "1a", 0.8991, 0.2673, 0.2145], ["C", "1a", 0.9938, 0.5415, 0.5352], ["H", "1a", 0.0499, 0.4152, 0.5667], ["H", "1a", -0.021, -0.0085, 0.5721], ["H", "1a", -0.0682, 0.5933, 0.7584], ["H", "1a", 0.0508, 0.9042, 0.1628], ["H", "1a", -0.0097, 0.5595, 0.1018], ["H", "1a", 0.1482, 0.8152, 0.4915], ["H", "1a", 0.1921, 0.3666, 0.3773], ["H", "1a", 0.1928, 0.1733, 0.1423], ["H", "1a", 0.2391, 0.6638, 0.7738], ["H", "1a", 0.1875, 0.619, 0.3521], ["H", "1a", 0.2335, 0.454, 0.0542], ["H", "1a", 0.2479, 0.5527, 0.1708], ["H", "1a", 0.271, 0.1595, 0.4896], ["H", "1a", 0.3301, -0.018, 0.333], ["H", "1a", 0.3806, 0.335, 0.7363], ["H", "1a", 0.447, 0.4942, 0.3395], ["H", "1a", 0.4401, 0.4784, 0.5038], ["H", "1a", 0.3979, 0.01, 0.2224], ["H", "1a", 0.4729, 0.9109, 0.7746], ["H", "1a", 0.4814, 0.7986, 0.2693], ["H", "1a", 0.5226, 0.7083, 0.4715], ["H", "1a", 0.5921, 0.281, 0.817], ["H", "1a", 0.5286, 0.1246, 0.5057], ["H", "1a", 0.6159, 0.2002, 0.7005], ["H", "1a", 0.5405, 0.1058, 0.007], ["H", "1a", 0.5621, 0.7686, 0.9609], ["H", "1a", 0.6191, 0.6493, 0.8532], ["H", "1a", 0.6367, 0.3289, 0.0828], ["H", "1a", 0.6668, 0.2413, 0.342], ["H", "1a", 0.7109, 0.3118, 0.9701], ["H", "1a", 0.7646, 0.0273, 0.8867], ["H", "1a", 0.7968, 0.615, 0.9492], ["H", "1a", 0.7476, 0.8186, 0.1555], ["H", "1a", 0.9298, 0.794, 0.2513], ["H", "1a", 0.8662, 0.6151, 0.5758], ["H", "1a", 0.867, 0.9442, 0.6742], ["H", "1a", 0.9063, 0.4805, 0.4689], ["H", "1a", 1.0927, 0.5733, 0.8609], ["H", "1a", 1.0402, 0.1778, 0.6689], ["O", "1a", 0.0367, 0.0493, 0.4128], ["O", "1a", 0.146, 0.2113, 0.8693], ["O", "1a", 0.1847, 0.9344, 0.0226], ["O", "1a", 0.4173, 0.2216, 0.5243], ["O", "1a", 0.5096, 0.713, 0.6445], ["O", "1a", 0.6882, 0.9285, 0.4527], ["O", "1a", 0.8318, 0.4292, 0.249], ["N", "1a", 0.0399, 0.8727, 0.8433], ["N", "1a", 0.2319, 0.93, 0.6701], ["N", "1a", 0.3836, 0.5972, 0.4731], ["N", "1a", 0.8499, 0.09, 0.2461], ["N", "1a", 0.9017, 0.1446, 0.0533]], "relaxed_in": "r²SCAN+rVV10", "starting_structure": "a measured one from the Crystallography Open Database"}, "ground_state": {"method": "r²SCAN+rVV10", "program": "dft", "energy_above_hull_meV_per_atom": 129, "magnetic_order": "none"}, "notes_on_the_results": {"notes": ["By Löwdin's projections, N1's p orbital along the axis of Vzz holds 1.59 electrons, and the two across it 1.17 each on average; N2's p orbital along the axis of Vzz holds 1.58 electrons, and the two across it 1.17 each on average; N5's p orbital along the axis of Vzz holds 1.59 electrons, and the two across it 1.17 each on average. These counts move charge from anions to cations, so they compare only between sites with like neighbours, and to about 0.03 electron. In our tests such counts followed large changes of a gradient, but not always those of about 10%.", "Where the asymmetry is near 1, Vzz's sign and axis say little.", "The remaining notes are on the crystal's structure and ground state.", "Its volume ends 7% smaller than in the measured structure from which it began. The calculation leaves out thermal and zero-point expansion."]}, "run_times": {"this_property": ["r²SCAN+rVV10 single point with electric field gradients (71 atoms, 72 k-points): 27 s on 16 vCPUs (AMD EPYC).", "r²SCAN+rVV10 single point (71 atoms, 72 k-points): 89 s on 16 vCPUs (Intel Xeon).", "Together these used 31 vCPU-minutes."]}}